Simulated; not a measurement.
{"formula": "PdAlPaO6", "space_group": "P312", "property": "band gap", "method": {"name": "HSE06, without phonons or spin–orbit coupling, but for the values that name the coupling", "program": "dft", "known_error": "In our three tests on gaps that end in an empty f level, HSE06 without spin–orbit coupling lay 0 to 1.1 eV above the measured optical gap."}, "notes": ["If this gap lies between the filled and the empty d levels of Pd, excitations within that shell can absorb light far below it.", "HSE06's band edges were sought on its k-mesh, at points where the ground state's bands lie at or near their edges, and where its own levels pointed to a narrower gap. So a place that symmetry doesn't fix is usually taken from those bands, and is only rough.", "The change that spin–orbit coupling makes to the gap is from HSE06 made self-consistent with it.", "Coordinates of k are in the reciprocal axes of the conventional cell.", "The remaining notes are on the crystal's structure and ground state.", "Few compounds of Pa have been made, so a missing competing phase is likelier than usual."], "structure": {"cell": {"a": 5.01, "c": 4.754}, "sites": [["Pd", "1a", 0, 0, 0], ["Al", "1c", "1/3", "2/3", 0], ["Pa", "1f", "2/3", "1/3", 0.5], ["O", "6l", 0.0252, 0.3465, 0.2246]], "relaxed_in": "r²SCAN", "starting_structure": "a calculated one from the Alexandria database"}, "values": {"band_gap_eV": 3.36, "gap_type": "direct", "valence_top_at": "near k = (0.33, 0.33, 0.36)", "conduction_bottom_at": "near k = (0.33, 0.33, 0.36)", "least_direct_gap_eV": 3.36, "band_gap_with_spin_orbit_eV": 3.35, "least_direct_gap_with_spin_orbit_eV": 3.35}, "ground_state": {"method": "r²SCAN", "program": "dft", "energy_above_hull_meV_per_atom": 1, "band_gap_eV": 2.0, "band_gap_with_spin_orbit_eV": 2.0, "magnetic_order": "none"}, "run_times": {"this_property": ["HSE06 single point with band energies, 2 runs (9 atoms): 16 s (4×4×4 k-mesh, bands at 3 k-points) and 36 s (96 k-points, bands at 5 k-points) on 16 vCPUs (Intel Xeon).", "HSE06+SOC single point with band energies (9 atoms, 4×4×4 k-mesh, bands at 3 k-points): 2.1 min on 16 vCPUs (Intel Xeon).", "Together these used 48 vCPU-minutes."]}}